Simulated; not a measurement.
{"formula": "Cu2CdCl4", "space_group": "P-42m", "property": "relaxed structure and formation energy", "method": {"name": "r²SCAN", "program": "dft", "known_error": "On oxides and halides in our tests, it missed measured formation enthalpies by 0.07 eV per atom and volumes by 1% on average. Its competing phases and elements may have used any of our builds. Put on one zero, their energies agreed within 0.13 meV per atom in nine of ten, but about one magnetic run in fifty ended in another state."}, "notes": ["A learned potential took the relaxation's first steps, and DFT finished it. No distortion of lower symmetry was looked for, except any that an order of spins or orbitals brings, so the crystal may be unstable against one.", "The hull is built from a list of measured and predicted phases of these elements, in the same method. Most of those were relaxed by a learned potential and then loosely by DFT, which in a few left the potential's cell as it was.", "In our tests the cohesive energies of 22 transition metals missed by 0.4 eV per atom on average, and a compound carries its elements' errors in proportion.", "The formation energy is relative to fcc Cu, hcp Cd and Cl₂ molecules.", "Our list of phases has no other structure of this formula, so none was compared.", "r²SCAN binds monovalent Cu in halides too weakly against divalent Cu and the metal, by 0.3 to 0.5 eV for each Cu atom in our tests against measurement. So it makes the real CuCl, CuBr and CuI unstable, and halides with less Cu too stable.", "r²SCAN puts Cu's and Ag's filled d levels too high, so such a compound's gap is typically 1 to 2 eV too narrow, and can close."], "values": {"formation_energy_eV_per_atom": -0.869, "energy_above_hull_meV_per_atom": 68, "cohesive_energy_eV_per_atom": 2.88, "band_gap_eV": 1.07, "gap_is_direct": true, "least_direct_gap_eV": 1.07, "density_g_per_cm3": 3.87, "volume_Å3_per_atom": 23.39, "magnetic_order": "none", "dimensions_of_bonding": 3, "is_polar": false, "nearest_neighbours_Å": {"Cu–Cl": 2.32, "Cd–Cl": 2.49}, "neighbours": {"Cu": "4 Cl at 2.32 Å [CuCl₄ tetrahedron, angles 105 to 113°]", "Cd": "4 Cl at 2.49 Å [CdCl₄ tetrahedron]", "Cl": "2 Cu at 2.32 Å and 1 Cd at 2.49 Å"}, "shortest_distances_of_other_pairs_Å": {"Cu–Cu": 3.8, "Cu–Cd": 3.91}, "lowest_mixture_of_other_formulas": [{"formula": "Cu3Cl4", "space_group": "I-42m", "share_of_atoms": 0.5, "formation_energy_eV_per_atom": -0.693, "structure_is_from": "OQMD"}, {"formula": "CdCl2", "space_group": "R-3m", "share_of_atoms": 0.429, "formation_energy_eV_per_atom": -1.378, "structure_is_from": "the Materials Project"}, {"formula": "Cu", "share_of_atoms": 0.071}], "energy_above_that_mixture_meV_per_atom": 68}, "structure": {"cell": {"a": 5.374, "c": 5.671}, "sites": [["Cu", "2e", 0.5, 0, 0], ["Cd", "1b", 0.5, 0.5, 0.5], ["Cl", "4n", 0.2383, 0.2383, 0.2346]], "relaxed_in": "r²SCAN", "before_relaxation": {"source": "a calculated one, made by putting other elements into a structure from the Materials Project or the Crystallography Open Database and relaxing it with the learned potential PET-OMat", "space_group": "P-42m", "cell": {"a": 5.475, "c": 5.697}, "sites": [["Cu", "2e", 0.5, 0, 0], ["Cd", "1b", 0.5, 0.5, 0.5], ["Cl", "4n", 0.2407, 0.2407, 0.2314]]}}, "notes_on_the_results": {"notes": ["Through its 4 Cl, Cu shares corners with 4 Cu (Cu–Cl–Cu 110°) and 4 Cd. Through its 4 Cl, Cd shares corners with 8 Cu.", "No lower state came from starting with parallel or opposed spins.", "The band gap is direct, at Γ."]}, "run_times": {"relaxation_and_ground_state": ["r²SCAN single point, 4 runs (7 atoms): from 3 s (36 k-points, light settings) to 16 s (54 k-points, spin-polarised) on 4 vCPUs, summing to 37 s.", "r²SCAN relaxation (7 atoms, 54 k-points, 5 steps): 15 s on 4 vCPUs (Intel Xeon Platinum 8175M).", "r²SCAN single point with band energies, 2 runs (7 atoms, 54 k-points): 8 s (bands at 3 k-points) and 13 s (bands at 58 k-points) on 4 vCPUs (Intel Xeon).", "Together these used 4.9 vCPU-minutes."]}}